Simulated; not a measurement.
{"formula": "VIrPtZn", "space_group": "P4mm", "property": "plasma frequency and Fermi velocity", "method": {"name": "r²SCAN", "program": "The DFT code and BoltzTraP2 26.3.1", "known_error": "In our tests on 28 metals, its plasma frequencies missed the measured ones by 13% in the median and were mostly too high, most of all in the magnets Fe and FeSn, at 1.7 and 2.6 times the measured."}, "notes": ["BoltzTraP2 interpolated the bands from 180 irreducible k-points. The sums over the Fermi surface are at 300 K, without spin–orbit coupling. The plasma frequency is Drude's, unscreened. All electrons are taken to have one mean free path λ, which isn't calculated. Correlations that make electrons heavier are left out.", "These are the figures of the magnetic order that is given, and can change much with that order.", "The remaining notes are on the crystal's structure and ground state.", "r²SCAN can give a metal moments that are too large, or that the real one lacks, and can choose the wrong order."], "values": {"plasma_frequency_eV": 4.22, "rms_fermi_velocity_1e5_m_per_s": 5.08, "resistivity_times_mean_free_path_1e-16_ohm_m2": 14.9, "lowest_plasma_frequency_eV": 3.19, "highest_plasma_frequency_eV": 4.65, "resistivity_times_mean_free_path_along_best_axis_1e-16_ohm_m2": 12.3, "resistivity_times_mean_free_path_along_worst_axis_1e-16_ohm_m2": 26.0}, "structure": {"cell": {"a": 2.808, "c": 7.106}, "sites": [["V", "1a", 0, 0, 0], ["Ir", "1b", 0.5, 0.5, 0.2287], ["Pt", "1b", 0.5, 0.5, 0.7385], ["Zn", "1a", 0, 0, 0.4825]], "relaxed_in": "r²SCAN", "starting_structure": "a calculated one from the Alexandria database"}, "ground_state": {"method": "r²SCAN", "program": "dft", "energy_above_hull_meV_per_atom": 47, "magnetic_order": "antiferromagnetic"}, "notes_on_the_results": {"notes": ["The plasma frequency is 4.65 eV in the ab plane and 3.19 along c, with a root mean square of 4.22. On their own k-mesh, these sums have 0.37 states per eV and atom at the Fermi level.", "The resistivity times λ is 12.3 × 10⁻¹⁶ Ω m² in the ab plane and 26.0 along c, with a harmonic mean of 14.9."]}, "run_times": {"this_property": ["r²SCAN single point with band energies, 3 runs (8 atoms, 2,304 k-points, spin-polarised): from 25 s (bands at 84 k-points) to 64 s (bands at 320 k-points) on 16 vCPUs (AMD EPYC), summing to 1.9 min.", "BoltzTraP2, band interpolation and Boltzmann transport, 2 runs (8 atoms, 22 bands): 11 s (84 irreducible k-points) and 17 s (180 irreducible k-points) on 4 vCPUs.", "Together these used 33 vCPU-minutes."]}}